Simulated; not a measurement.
{"formula": "Ti3RuO8", "space_group": "Immm", "property": "a calculation that gave no result", "of": {"calculation": "a search for hops in a learned potential", "settings": {"ion": "O", "by": "interstitial"}}, "method": {"name": "a search for hops in a learned potential, for the crystal as relaxed in r²SCAN", "program": "UPET 0.3.1, and the DFT code"}, "notes": ["The remaining notes are on the crystal's structure and ground state.", "Without a U, r²SCAN can turn an insulating oxide or halide with moments into a metal.", "r²SCAN can give a metal moments that are too large, or that the real one lacks, and can choose the wrong order."], "caution": "The crystal's structure or ground state is in some doubt; see the notes after the results.", "structure": {"cell": {"a": 5.95, "b": 6.478, "c": 6.536}, "sites": [["Ti", "2a", 0, 0, 0], ["Ti", "4f", 0.2461, 0.5, 0], ["Ru", "2b", 0, 0.5, 0.5], ["O", "4g", 0, 0.3064, 0], ["O", "4h", 0, 0.1983, 0.5], ["O", "8m", 0.2426, 0, 0.1994]], "relaxed_in": "r²SCAN", "starting_structure": "an ordered model of a disordered alloy, made by putting other elements into a structure from the Materials Project or the Crystallography Open Database and relaxing it with the learned potential PET-OMat"}, "ground_state": {"method": "r²SCAN", "program": "dft", "energy_above_hull_meV_per_atom": 46, "magnetic_order": "antiferromagnetic"}, "notes_on_the_results": {"notes": ["No barrier is given for interstitial O, since the search in the learned potential failed to reach the saddle of a hop that may decide the barrier. So DFT had no sound path to calculate. The search ran in the learned potential PET-OMat, in a supercell of 48 atoms that repeats every 8.8 Å, with the crystal's lattice held. The interstitial and its saddles were then relaxed again in a cell of 288 atoms (15.0 Å), whose energies are given. In PET-OMat the perfect supercell is slightly unstable: relaxed from small random shifts, its atoms end up to 0.13 Å from their sites, and its energy falls by 0.7 meV per atom, or 0.03 eV in all. The hops are those of the distorted supercell, with one of each kind standing for the rest. The interstitial can rest in several forms. Form A is at (0.00, 0.30, 0.11), with 3 Ti at 2.09 to 2.16 Å and 1 O at 1.46 Å. Form B, which is 0.12 eV lower, is at (0.17, 0.11, 0.23), with 2 Ti at 1.99 to 2.06 Å and 1 O at 1.44 Å. Form C, which is 0.03 eV lower, is at (0.00, 0.12, 0.30), with 3 Ti at 1.92 to 1.96 Å and 4 O at 2.11 to 2.42 Å. Form D, which is 0.51 eV lower, is a pair of O atoms 2.13 Å apart that share one O3 site. Energies are counted from the interstitial's lowest form. The interstitial's lowest hops are one from form C to form C, of 1.56 Å along b, with its saddle at 0.68 eV in the smaller cell; one from form B to form B, in which 2 atoms move together, by 2.60 and 0.89 Å, at 0.82 eV (0.38 in the smaller cell); one from form B to form B, in which 2 atoms move together, by 0.89 and 0.89 Å, at 0.82 eV (0.38 in the smaller cell); one from form B to form B, in which 2 atoms move together, by 2.08 and 2.08 Å, at 0.84 eV (0.42 in the smaller cell). A saddle that is given only for the smaller cell couldn't be followed into the larger. Of 31 candidate hops, 4 were followed to a saddle. As the potential relaxes them, without DFT, the hops that it followed to a saddle cross the crystal along b at 0.82 eV, which is at best an upper limit. That figure doesn't count as a value. Halfway along, and roughly relaxed by the potential in the smaller cell, one hop whose saddle wasn't reached lies at 0.18 eV. The search broke down there, so that is no result. Its band had its highest image at 13.27 eV when given up, which is no result either. Every barrier, place, length and energy here, but the perfect crystal's, comes from structures that the learned potential relaxed and DFT didn't. Fixed settings of the search for hops, unless a run says otherwise: BFGS relaxes the defect's forms to 0.015 eV/Å or for 150 steps, whichever comes first. A band starts with 5 to 9 images between its ends, and has springs of 1 eV/Å² and the improved tangent. FIRE moves it to 0.3 eV/Å or for 25 steps, and then, with its top image climbing and looser limits for the others, to 0.04 eV/Å or for 80 steps. A band that passes a resting place is split there. A top image that hasn't settled is then moved on its own, by BFGS. A hop is given up if its ends relax to other places, if over 0.12 eV/Å is left on its top image, or if an atom jumps over 2.2 Å between images. In a larger cell BFGS relaxes each form and saddle to 0.01 eV/Å or for 110 steps, with a saddle kept from moving along its band. Any band still running 120 minutes into the search is stopped, and so is any relaxation at 180 minutes. Within one search, any second potential only recalculates the energies, with no atom moved, and its figures aren't given here.", "The remaining notes are on the crystal's structure and ground state.", "The ground state leaves out spin–orbit coupling, which is strong on Ru, and can change or remove the moments, and with them the order and any gap."]}, "run_times": {"this_calculation": ["The learned potential PET-OMat, relaxations and nudged elastic bands for an interstitial's hops (49 atoms, at least 4 paths, minima and saddles relaxed again with 289 atoms): 30 min on 16 vCPUs (AMD EPYC)."]}}